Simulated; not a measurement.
{"formula": "FrNi(CO3)2", "space_group": "R-3", "property": "Bader charges", "method": {"name": "r²SCAN+U (U = 2.4 eV on Ni), with Bader's analysis of the density", "program": "our DFT code", "known_error": "In our tests on over 100 crystals, our DFT code's and VASP's mean charges of an element differed by 0.01 e in the median, and by about 0.3 e at most, in perchlorates, where our DFT code's match a calculation with all the electrons."}, "notes": ["A Bader charge is not an oxidation state: in a salt it's usually smaller, and in an alloy it also counts how the atoms share the space.", "Our own script averages the atoms' charges, and gives any maximum of the density on a bond between two like atoms of a non-metal or metalloid to those atoms.", "Electrons between the atoms, as in an electride, count as an atom's unless the density has a maximum there.", "The values leave out spin–orbit coupling.", "The remaining notes are on the crystal's structure and ground state.", "Nearly all the compounds of Fr from which the hull is built are copies of like elements' compounds, so a missing competing phase is likelier than usual.", "r²SCAN+U can choose the wrong magnetic order, or give one to a crystal that really has none."], "caution": "The crystal's structure or ground state is in some doubt; see the notes after the results.", "values": {"mean_charges_e": {"Fr": 0.93, "Ni": 1.5, "C": 2.39, "O": -1.2}, "mean_basin_volumes_Å3": {"Fr": 41.6, "Ni": 8.5, "C": 3.1, "O": 14.2}}, "structure": {"cell": {"a": 4.808, "c": 21.534}, "sites": [["Fr", "3a", 0, 0, 0], ["Ni", "3b", 0, 0, 0.5], ["C", "6c", 0, 0, 0.2185], ["O", "18f", 0.0402, 0.2837, 0.2205]], "relaxed_in": "r²SCAN+U (U = 2.4 eV on Ni)", "starting_structure": "a guess, made by putting other elements into a known structure and scaling its cell"}, "ground_state": {"method": "r²SCAN+U", "program": "our DFT code", "energy_above_hull_meV_per_atom": 48, "magnetic_order": "ferromagnetic", "kind_of_order_is_decided_in_this_method": false}, "notes_on_the_results": {"notes": ["The remaining notes are on the crystal's structure and ground state.", "The magnetic order is undecided, since the lowest states are too close to rank with confidence.", "The crystal comes out as a metal with its U, which suits insulators: a U favours moments, and an order of charges or orbitals that would open a gap can be missed."]}, "run_times": {"this_property": ["Our DFT code, r²SCAN+U single point with Bader charges (10 atoms, 600 k-points, spin-polarised): 1.9 min on 16 vCPUs (Intel Xeon)."]}}